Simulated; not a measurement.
{"formula": "Zr4Rh7Si6", "space_group": "Im-3m", "property": "optical response and colour of a metal", "method": {"name": "r²SCAN", "program": "dft", "known_error": "In our tests on 21 metals, its reflectance near 633 nm missed the measured one by 4 percentage points in the median, but by 19 to 28 in copper, TiN and AuAl₂, and in an earlier test by 38 in VN."}, "notes": ["The spectrum is that of independent particles, without local fields or spin–orbit coupling. The free electrons' damping isn't calculated, but taken as 0.1 eV. The transitions between bands are smeared by 0.1 eV, and their lifetimes, which would smooth peaks and dips, are left out.", "A reflectance is a flat surface's at normal incidence, and the colour is that of its mirror reflection in daylight. They and ε are means over polarisations. The film is free-standing and has that mean ε, and the sunlight is AM1.5G. The sphere is far smaller than the wavelength, and a value for a range is a mean over photon energy. The dip is the lowest clear local minimum from 390 to 750 nm, and its place is only rough.", "The lowest plasmon is taken as the first energy at which ε₁ rises through zero with an ε₂ under 2, or under 5 if that zero is sharp. The strongest peak of energy loss can lie far higher. Over 8 eV ε₁ often grazes zero, so the plasmon can be many eV wide, and another zero could have counted. Its energy hasn't been tested against measurement."], "structure": {"cell": {"a": 8.035}, "sites": [["Zr", "8c", 0.25, 0.25, 0.25], ["Rh", "2a", 0, 0, 0], ["Rh", "12d", 0.25, 0, 0.5], ["Si", "12e", 0.3215, 0, 0]], "relaxed_in": "r²SCAN", "starting_structure": "a calculated one from the Alexandria database"}, "values": {"unscreened_plasma_energy_of_free_electrons_eV": 1.99, "lowest_plasmon_eV": 19.11, "interband_onset_eV": null, "reflectance_percent": {"450 nm": 51, "550 nm": 49, "633 nm": 53, "650 nm": 55}, "permittivity_at_633_nm": {"ε1": 6.9, "ε2": 24}, "dip_in_reflectance": {"wavelength_nm": 570, "reflectance_percent": 48}, "interband_ε2": {"0.5 eV": 0.61, "0.75 eV": 4.2, "1 eV": 23, "1.25 eV": 23, "1.5 eV": 25, "2 eV": 22, "3 eV": 18, "5 eV": 13}, "colour_CIELAB": {"L*": 76, "a*": 1, "b*": -2, "C*": 2}, "sunlight_absorbed_by_an_opaque_piece_percent": 47, "daylight_through_a_10_nm_film_percent": 20, "absorption_of_a_small_sphere_in_water_um2_per_um3": {"400 to 700 nm": 10, "700 to 1350 nm": 2.3}, "mean_interband_ε2_from_800_to_2500_nm": 16}, "ground_state": {"method": "r²SCAN", "program": "dft", "energy_above_hull_meV_per_atom": 7, "magnetic_order": "none"}, "notes_on_the_results": {"notes": ["The mean ε₁ first rises through zero at 0.36 eV, but with an ε₂ of 9.1 that is too damped to count as a plasmon. The lowest zero that is sharp, or has little loss, is the plasmon at 19.11 eV.", "Up to 8 eV, the mean ε₂ of the transitions between bands has local peaks of 38 at 1.7 eV and 26 at 2.5 eV. It is already over 1 at 0.3 eV, the lowest energy that is looked at, so no onset is given. A clear window, in which it stays under 1 just above the plasmon, is looked for only where the plasmon lies under 5 eV.", "The absorption of a small sphere of it in water has no strong, clear peak between 0.5 and 5 eV, but rises to 41 μm² per μm³ by 5 eV. The sphere's plasmon needs ε₁ near −3.5 and a small ε₂."]}, "run_times": {"this_property": ["r²SCAN single point with independent-particle optics (17 atoms, 7×7×7 k-mesh, 232 bands, k·p interpolation between the k-points): 98 s on 4 vCPUs (AMD EPYC)."]}}